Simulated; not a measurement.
{"formula": "ZnSn2O5", "space_group": "Cmcm", "property": "point defect", "of": {"defect": "Li on Zn's site"}, "method": {"name": "r²SCAN supercell at one k-point, searched from several starting structures in PBEsol, corrected for its size, and set against HSE06's band edges", "program": "VASP 6.6.1, with our DFT code for the band edges and the permittivity, and pydefect 0.10.1 for the correction", "known_error": "Twenty-four acceptors' levels were 0.26 eV from measured ones on average, and mostly too deep, and localised holes were up to 0.8 eV too deep; formation energies were 0.5 eV off for Schottky and Frenkel pairs, nearly all in halides, and a like calculation of neutral oxygen vacancies was 0.8 eV off."}, "notes": ["Charges from +1 to −1 were calculated, in a supercell of 80 atoms whose images lie 10.3 Å apart. There, at one mean-value k-point, away from Γ, VASP relaxed nine defect structures with PBEsol, and then, with r²SCAN, the best at each charge that the defect held. A relaxation stops, often at its first step in the second functional, once it is predicted to gain under 4 meV more in the first or 8 meV in the second, and that gain is counted. One that runs out of steps may have up to 50 meV left. The size correction (after Kumagai and Oba) uses a static permittivity of 9.2 to 15.7 by axis.", "The remaining notes are on the crystal's structure and ground state.", "The gap of an oxide of Zn, Cd, In or tetravalent Sn in r²SCAN is often half the real one."], "caution": "Some of these results are doubtful; see the notes after them.", "structure": {"cell": {"a": 3.937, "b": 10.326, "c": 10.28}, "sites": [["Zn", "4c", 0, 0.1823, 0.25], ["Sn", "8f", 0, 0.1368, 0.567], ["O", "4c", 0, 0.7752, 0.25], ["O", "8f", 0, 0.0513, 0.1135], ["O", "8f", 0, 0.3076, 0.06]], "relaxed_in": "r²SCAN", "starting_structure": "a calculated one from the Alexandria database"}, "values": {"host_band_gap_eV": 2.74, "stable_charges": [1, 0, -1], "transition_levels": [{"charges": "+1/0", "above_valence_band_eV": 0.8, "below_conduction_band_eV": 1.94}, {"charges": "0/-1", "above_valence_band_eV": 0.88, "below_conduction_band_eV": 1.86, "kind": "hole localised at the defect"}], "formation_energy_with_fermi_level_at_valence_band_top_eV": {"+1": 0.71, "0": 1.51, "-1": 2.39}, "formation_energy_with_fermi_level_in_mid_gap_eV": 1.02, "growth_for_these_energies": {"favours_the_defect": "most", "chemical_potentials_from_elements_at_0_K_eV": {"Li": -2.93, "Zn": -2.17}, "in_equilibrium_with": ["the phases into which the crystal would decompose, in its place", "O₂ gas at 1000 K and 1 bar", "solid SnO₂ from the Materials Project", "solid ZnO from the Materials Project", "solid Li₂ZnSn₃O₈ from the Materials Project"]}, "unpaired_electrons": {"+1": 0, "0": 1, "-1": 0}, "capture_of_a_carrier": {"charge_before": 0, "captures": "electron", "zero_phonon_line_eV": 1.86, "relaxation_energy_eV": 0.84, "mean_phonon_energy_meV": 54, "huang_rhys_factor": 15.6, "classical_barrier_to_nonradiative_capture_eV": 0.31, "emission_peak_if_radiative_eV": 1.02, "emission_width_at_300_K_eV": 0.57}}, "ground_state": {"method": "r²SCAN", "program": "our DFT code", "energy_above_hull_meV_per_atom": 85, "magnetic_order": "none"}, "notes_on_the_results": {"notes": ["Aligned by the mean electrostatic potential, HSE06's valence-band top lies 0.87 eV below r²SCAN's, and its conduction-band bottom 0.25 eV above r²SCAN's, whose gap is 1.62 eV with the supercell's settings. These values leave out spin–orbit coupling, which hardly changes the ground state's gap. Unless it is said below, a deep level stays put while those edges move, so its depth changes by that edge's shift.", "At the level (0/−1) the hole is localised on a pair of O that were 2.58 Å apart. Its energy is taken from the orbital that it empties, in the distorted cell with that orbital filled, since r²SCAN would spread it out, and moves with the valence-band top from r²SCAN to HSE06.", "At a charge of −1, it has 6 O at 1.86 to 2.45 Å, where Zn had 6 O at 1.95 to 2.34 Å. At a charge of +1, it has 6 O at 1.99 to 2.32 Å, where Zn had 6 O at 1.95 to 2.34 Å, and 2 O atoms have moved 0.7 Å off their sites, and two O have formed a bond of 1.51 Å. At a charge of 0 the defect has the localised hole. It is shared by two O, which close from 2.58 to 2.45 Å and hold 34% and 28% of its orbital.", "These energies put the crystal 85 meV per atom above its competing phases of other formulas, so it is taken as level with them, which narrows the chemical potentials' range or fixes them.", "At a charge of 0 the defect can capture an electron from the conduction-band bottom, which frees 1.86 eV. The atoms then move, by 2.2 amu^½ Å in mass-weighted distance, and give 0.84 eV to phonons, so the emission peaks at 1.02 eV. Of that relaxation, 0.32 eV is the correction for the cell's size, mostly for the ions' polarisation beyond it. The motion and its forces are only those within the cell. By the forces that set off that motion, the phonons' mean energy is 54 meV, and so the Huang–Rhys factor is 16. That makes the band 0.50 eV wide at half its height in the cold, and 0.57 eV at 300 K. The two states' parabolas cross 0.31 eV up, which is the classical barrier to capture without light. Any error in HSE06's gap passes into these energies. Stiff modes rule the phonons' mean energy, so the Huang–Rhys factor is a lower bound. In our tests in GaN, this method's emission peaks were 0.15 to 0.9 eV too low.", "By this method a hole also traps itself in the perfect crystal, by 0.37 eV, so no more than the rest of its depth binds it to the defect.", "O₂ is taken as no richer than at 1000 K and 1 bar, and all else is at 0 K. With the Fermi level less than 0.35 eV below the conduction-band bottom its energy is below zero, so it would form until it had pushed the Fermi level back. No growth is in equilibrium with so unstable a crystal. Its own atoms' chemical potentials are on average 0.09 eV higher than those that are used, and one element's may be many times that, which would shift the formation energies, but not the levels.", "The charge 0 is stable by only 0.04 eV, which is within this method's error, so it may not be stable at all. This Li has no valence electron left to give once the defect's charge is −1, so at +1 the further holes are on the host's atoms. Only the nearest neighbours are listed, so longer bonds may be left out. HSE06 often makes so wide a gap too narrow, by a few tenths of an eV or, in the widest, by over 2 eV, so levels may lie further from one edge or both than is given, and one just inside the true gap may be missed. The edges' error also passes into the formation energies of charged states, and of those with a shallow or localised carrier."]}, "run_times": {"this_property": ["Our DFT code, r²SCAN single point (16 atoms, 48 k-points): 11 s on 4 vCPUs (Intel Xeon Platinum 8259CL).", "Our DFT code, HSE06 single point with band energies (16 atoms, 81 k-points, bands at 3 k-points): 83 s on 16 vCPUs (Intel Xeon).", "Our DFT code, r²SCAN single point with band energies (16 atoms, 96 k-points, bands at 4 k-points): 12 s on 4 vCPUs (Intel Xeon 6975P-C).", "Our DFT code, r²SCAN DFPT Γ-point phonons, permittivity and Born charges with their ground state (16 atoms, 80 k-points, further k-points of its own for the field's response): 6.0 min on 4 vCPUs (Intel Xeon Platinum 8488C).", "pydefect, finite-size charge corrections, 16 runs: 2 to 5 s each on 4 vCPUs (AMD EPYC), summing to 53 s.", "Its runs, timed or not, include those on the perfect crystal, and any on an element, but not those behind its hull of competing phases."]}}